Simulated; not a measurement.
{"formula": "BaSnF6", "space_group": "R-3", "property": "point defect", "of": {"defect": "Al on Sn's site"}, "method": {"name": "DD-RSH-CAM supercell at one k-point, with the atoms held where r²SCAN left them after a search in PBEsol, and corrected for its size", "program": "VASP 6.6.1, with our DFT code for the band gap and the permittivities, and pydefect 0.10.1 for the correction", "known_error": "Four deep acceptors' levels were 0.4 to 1.2 eV deeper than measured."}, "notes": ["Charges from +1 to −1 were calculated, in a supercell of 64 atoms whose images lie 9.9 Å apart. There, at one mean-value k-point, away from Γ, VASP relaxed eight defect structures with PBEsol, and then, with r²SCAN, the best at each charge that the defect held. A relaxation stops, often at its first step in the second functional, once it is predicted to gain under 4 meV more in the first or 8 meV in the second, and that gain is counted. One that runs out of steps may have up to 50 meV left. The size correction (after Kumagai and Oba) uses a static permittivity of 8.5 to 8.6 by axis.", "VASP then ran DD-RSH-CAM on three of the defect's structures and on the perfect cell, with the atoms held. Those are the states that were stable in r²SCAN or might become so, and the hybrid hasn't tested any other charge. The valence-band top is the perfect cell's highest level, moved by r²SCAN's step from its k-point to the true top, and the gap of 11.8 eV is DD-RSH-CAM's by our DFT code. These values leave out spin–orbit coupling, which hardly changes the ground state's gap. DD-RSH-CAM's share of exact exchange falls from 100% at short range to 43% at long range, which is the inverse of the crystal's electronic permittivity, and is half way between at 0.3 Å.", "Only the nearest neighbours are listed, so longer bonds may be left out.", "In our tests on seven alkali halides, DD-RSH-CAM's gap was within 0.45 eV of the measured one in five, and 0.8 and 1.3 eV too wide in the two fluorides. So this gap may be too wide, and levels may lie nearer one edge or both than is given.", "The remaining notes are on the crystal's structure and ground state.", "The gap of a halide in r²SCAN is typically 25 to 35% too narrow, by our tests."], "caution": "Some of these results are doubtful; see the notes after them.", "structure": {"cell": {"a": 7.407, "c": 7.383}, "sites": [["Ba", "3a", 0, 0, 0], ["Sn", "3b", 0, 0, 0.5], ["F", "18f", 0.0669, 0.2346, 0.6657]], "relaxed_in": "r²SCAN", "starting_structure": "a calculated one from the Materials Project"}, "values": {"host_band_gap_eV": 11.79, "stable_charges": [0, -1], "further_charges_may_be_stable": true, "transition_levels": [{"charges": "0/-1", "above_valence_band_eV": 4.51, "below_conduction_band_eV": 7.28}]}, "ground_state": {"method": "r²SCAN", "program": "our DFT code", "energy_above_hull_meV_per_atom": 0, "magnetic_order": "none"}, "notes_on_the_results": {"notes": ["As the Fermi level rises through the gap, the defect's charge goes from 0 to −1. (0/−1) lies 4.51 eV above the valence-band top and 7.28 eV below the conduction-band bottom. No positive state was found to be stable in the gap (but no starting structure put a second hole into the first one's distortion).", "Counting from the valence-band top, the study from r²SCAN's energies, in HSE06's gap of 7.8 eV, has (0/−1) at 3.34 eV. That puts (0/−1) 4.51 eV below HSE06's conduction-band bottom. That study's energy at a charge of 0 isn't plain r²SCAN's, whose self-interaction tends to spread a carrier. The trapped hole's energy is taken from its orbital, as calculated in the same structure without that carrier.", "At a charge of −1, it has 6 F at 1.83 Å, where Sn had 6 F at 1.97 Å. At a charge of 0, with one unpaired electron and 98% of the atoms' spin on two F, it has 6 F at 1.75 to 1.90 Å, where Sn had 6 F at 1.97 Å.", "At a charge of 0, DD-RSH-CAM leaves a force of 0.9 eV/Å, net of any in the perfect cell, on an atom, so that state might gain up to some tenths of an eV by relaxing. With self-interaction taken out, the study in r²SCAN traps a hole 3.34 eV from the valence-band top, at a charge of 0. Methods can differ by half an eV or more on such a carrier, even on one structure."]}, "run_times": {"this_property": ["Our DFT code, r²SCAN DFPT permittivity and Born charges with their ground state (8 atoms, 81 k-points, further k-points of its own for the field's response): 6 s on 16 vCPUs (AMD EPYC).", "Our DFT code, RPA@r²SCAN dielectric matrix at one q-point with its ground state (8 atoms, 2×2×2 k-mesh, 1,050 empty bands, 150 eV screening cutoff): 13 s on 16 vCPUs (AMD EPYC).", "Our DFT code, DD-RSH-CAM single point (8 atoms, 54 k-points): 15 s on 16 vCPUs (AMD EPYC).", "Our DFT code, r²SCAN single point (8 atoms, 81 k-points): 6 s on 4 vCPUs (AMD EPYC).", "Our DFT code, HSE06 single point (8 atoms, 54 k-points): 15 s on 16 vCPUs (AMD EPYC).", "Our DFT code, r²SCAN single point with band energies (8 atoms, 160 k-points, bands at 4 k-points): 7 s on 4 vCPUs (AMD EPYC).", "Our DFT code, r²SCAN DFPT Γ-point phonons, permittivity and Born charges with their ground state (8 atoms, 81 k-points, further k-points of its own for the field's response): 13 s on 16 vCPUs (AMD EPYC).", "pydefect, finite-size charge corrections, 14 runs: 2 to 4 s each on 4 vCPUs (Intel Xeon), summing to 41 s.", "Its runs, timed or not, include those on the perfect crystal, and the semilocal search for the defect's structures."]}}